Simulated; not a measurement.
{"formula": "Ni8P2S", "space_group": "C2/m", "property": "plasma frequency and Fermi velocity", "method": {"name": "r²SCAN", "program": "The DFT code and BoltzTraP2 26.3.1", "known_error": "In our tests on 28 metals, its plasma frequencies missed the measured ones by 13% in the median and were mostly too high, most of all in the magnets Fe and FeSn, at 1.7 and 2.6 times the measured."}, "notes": ["BoltzTraP2 interpolated the bands from 468 irreducible k-points. The sums over the Fermi surface are at 300 K, without spin–orbit coupling. The plasma frequency is Drude's, unscreened. All electrons are taken to have one mean free path λ, which isn't calculated. Correlations that make electrons heavier are left out."], "values": {"plasma_frequency_eV": 3.52, "rms_fermi_velocity_1e5_m_per_s": 3.02, "resistivity_times_mean_free_path_1e-16_ohm_m2": 13.3, "lowest_plasma_frequency_eV": 2.95, "highest_plasma_frequency_eV": 4.11, "resistivity_times_mean_free_path_along_best_axis_1e-16_ohm_m2": 10.3, "resistivity_times_mean_free_path_along_worst_axis_1e-16_ohm_m2": 17.1}, "structure": {"cell": {"a": 13.696, "b": 3.539, "c": 5.185, "beta": 107.11}, "sites": [["Ni", "4i", 0.0913, 0, 0.4455], ["Ni", "4i", 0.1679, 0, 0.971], ["Ni", "4i", 0.2856, 0, 0.6793], ["Ni", "4i", 0.4666, 0, 0.2285], ["P", "4i", 0.3191, 0, 0.3021], ["S", "2a", 0, 0, 0]], "relaxed_in": "r²SCAN", "starting_structure": "a calculated one from the Alexandria database"}, "ground_state": {"method": "r²SCAN", "program": "dft", "energy_above_hull_meV_per_atom": 86, "magnetic_order": "none"}, "notes_on_the_results": {"notes": ["The plasma frequency is 4.11 eV at 22° from c, 3.41 along b and 2.95 at 17° from [101], with a root mean square of 3.52. On their own k-mesh, these sums have 0.57 states per eV and atom at the Fermi level.", "The resistivity times λ is 10.3 × 10⁻¹⁶ Ω m² at 22° from c, 14.1 along b and 17.1 at 17° from [101], with a harmonic mean of 13.3."]}, "run_times": {"this_property": ["r²SCAN single point with band energies, 3 runs (11 atoms, 405 k-points): from 10 s (bands at 184 k-points) to 13 s (bands at 320 k-points) on 16 vCPUs (AMD EPYC), summing to 33 s.", "BoltzTraP2, band interpolation and Boltzmann transport, 2 runs (11 atoms, 6 bands): 4 s (184 irreducible k-points) and 5 s (468 irreducible k-points) on 4 vCPUs (AMD EPYC).", "Together these used 9.4 vCPU-minutes."]}}